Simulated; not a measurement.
{"formula": "Na2CdGe2S6", "space_group": "Cc", "property": "the gap and the moments in HISS, a hybrid with two range separations", "method": {"name": "a middle-range hybrid, starting from the crystal as relaxed in r²SCAN", "program": "dft", "run_in": "HISS", "in_general": "HISS has exact exchange only at middle range (Lucero et al., 2012). Spin–orbit coupling and zero-point motion are left out. Allowing for those, in our tests it usually beat HSE06 in main-group semiconductors above 1.5 eV (tetrahedral ones mostly within 0.3), copper and silver halides, and wide-gap ionic crystals, though there it stays too narrow. Narrower gaps were too wide, and transition-metal oxides' by up to 3 eV. The DFT code gives the levels and the moments, and our own scripts find the band edges among them.", "caveats": ["The authors of HISS fitted its three parameters partly to the band gaps of a small set of solids, and this crystal may have been among them."]}, "notes": ["The DFT code calculated the crystal as relaxed in r²SCAN, with no atom moved, in HISS, which has exact exchange only at middle range, on PBE: at most 36%, where two electrons are 0.8 Å apart, and none where they meet or are far apart."], "structure": {"cell": {"a": 7.338, "b": 12.692, "c": 11.657, "beta": 98.74}, "sites": [["Na", "4a", 0, 0.0091, 0], ["Na", "4a", 0.109, 0.3001, 0.6366], ["Cd", "4a", 0.1693, 0.2503, 0.2895], ["Ge", "4a", 0.0419, 0.6385, 0.512], ["Ge", "4a", 0.3565, 0.0234, 0.7637], ["S", "4a", 0.0962, 0.0553, 0.2746], ["S", "4a", 0.1125, 0.4327, 0.8468], ["S", "4a", 0.304, 0.3417, 0.1265], ["S", "4a", 0.3497, 0.1864, 0.8159], ["S", "4a", 0.3707, 0.2804, 0.485], ["S", "4a", 0.3908, -0.0012, 0.575]], "relaxed_in": "r²SCAN", "starting_structure": "a measured one from the Crystallography Open Database"}, "values": {"band_gap_by_HISS_in_eV": 3.96, "excess_of_the_least_direct_gap_over_the_band_gap_by_HISS_in_eV": 0}, "notes_on_the_results": {"notes": ["Band gap (HISS): 3.96 eV, direct, at Γ. r²SCAN's own gap is 2.80 eV, and direct."]}, "run_times": {"this_calculation": ["HISS single point with band energies (22 atoms, 18 k-points, bands at 5 k-points): 7.2 min on 16 vCPUs (AMD EPYC)."]}}